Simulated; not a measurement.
{"formula": "K2BeO2", "space_group": "P2_1/c", "property": "refractive index and optical absorption", "method": {"name": "r²SCAN by independent particles, moved to HSE06's gap, without excitons, local fields, phonons or spin–orbit coupling", "program": "dft", "known_error": "In our tests on 54 crystals with direct gaps over 1.2 eV, it missed the refractive index measured below the gap by 3% on average, while Abbe numbers were about a quarter too high, and absorption near the edge was often only half the measured."}, "notes": ["The onsets rest on HSE06's gap, which is too narrow in such oxides, and leave out excitons, which lower a real edge and so take back some of that error: little of it in MgO, and more than all of it in cubic Li₂O.", "The remaining notes are on the crystal's structure and ground state.", "The gap in r²SCAN is typically 20 to 30% too narrow, by our tests."], "caution": "The crystal's structure or ground state is in some doubt; see the notes after the results.", "values": {"refractive_index_at_long_wavelengths": 1.6, "electronic_permittivity": 2.56, "refractive_index_at_589_nm": 1.62, "refractive_index_at_589_nm_by_polarisation": {"along a": 1.61, "along b": 1.62, "perpendicular to the ab plane": 1.62}, "birefringence_at_long_wavelengths": 0.013, "birefringence_at_589_nm": 0.015, "abbe_number": 46, "onset_of_direct_absorption_at_1_per_μm_eV": 5.07, "onset_above_band_gap_eV": 0.44, "onset_of_direct_absorption_at_10_per_μm_eV": 6.72, "direct_absorption_at_589_nm_per_μm": 0, "efficiency_of_an_ideal_solar_cell_0.5_μm_thick_by_direct_absorption_percent": 0.0}, "structure": {"cell": {"a": 7.078, "b": 5.706, "c": 10.61, "beta": 132.14}, "sites": [["K", "4e", 0.1607, 0.0624, 0.2573], ["K", "4e", 0.2504, 0.6603, 0.1107], ["Be", "4e", 0.3998, 0.084, 0.0243], ["O", "4e", 0.2499, 0.2029, 0.058], ["O", "4e", 0.3265, 0.6392, 0.4088]], "relaxed_in": "r²SCAN", "starting_structure": "a calculated one from the Materials Project"}, "ground_state": {"method": "r²SCAN", "program": "dft", "energy_above_hull_meV_per_atom": 1, "magnetic_order": "none"}, "notes_on_the_results": {"notes": ["Every transition is moved up by 0.93 eV, which makes the least direct gap 4.78 eV, as in HSE06. The band gap in HSE06 is 4.64 eV, and without phonons nothing is absorbed between the two.", "The transition across r²SCAN's least direct gap, at Γ, is forbidden or nearly so: its Kane energy 2|p|²/m is under 0.01 eV. The first transition at that point whose mean Kane energy is 1 eV or more lies 0.25 eV higher.", "Some polarisation reaches 1 per μm at 5.04 eV, and at 5.62 eV all of them do, a spread of 0.59 eV. The first polarisation lies at 53° from a and the last at 24° from a, 77° apart.", "Up to 12 eV, the mean ε₂, smoothed, has peaks of 2.9 at 8.3 eV and 2.8 at 9.3 eV.", "The remaining notes are on the crystal's structure and ground state.", "Learned potentials relaxed some other structures of this formula and put them higher, and DFT didn't calculate them, so one may still be lower."]}, "run_times": {"this_property": ["HSE06 single point (20 atoms, 16 k-points): 11 s on 16 vCPUs (AMD EPYC).", "r²SCAN single point with independent-particle optics, 2 runs (20 atoms, 48 k-points): 18 s (1 k-point for the optics, 37 empty bands) and 7.5 min (66 empty bands) on 4 vCPUs (AMD EPYC).", "Together these used 34 vCPU-minutes."]}}